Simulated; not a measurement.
{"formula": "TaNbC", "space_group": "Pnma", "property": "optical response and colour of a metal", "method": {"name": "r²SCAN", "program": "dft", "known_error": "In our tests on 21 metals, its reflectance near 633 nm missed the measured one by 4 percentage points in the median, but by 19 to 28 in copper, TiN and AuAl₂, and in an earlier test by 38 in VN."}, "notes": ["The spectrum is that of independent particles, without local fields or spin–orbit coupling. The free electrons' damping isn't calculated, but taken as 0.1 eV. The transitions between bands are smeared by 0.1 eV, and their lifetimes, which would smooth peaks and dips, are left out.", "A reflectance is a flat surface's at normal incidence, and the colour is that of its mirror reflection in daylight. They and ε are means over polarisations. The film is free-standing and has that mean ε, and the sunlight is AM1.5G. The sphere is far smaller than the wavelength, and a value for a range is a mean over photon energy.", "The lowest plasmon is taken as the first energy at which ε₁ rises through zero with an ε₂ under 2, or under 5 if that zero is sharp. The strongest peak of energy loss can lie far higher. Over 8 eV ε₁ often grazes zero, so the plasmon can be many eV wide, and another zero could have counted. Its energy hasn't been tested against measurement."], "values": {"unscreened_plasma_energy_of_free_electrons_eV": 2.55, "least_unscreened_plasma_energy_over_polarisations_eV": 2.36, "polarisation_of_plasmon_and_onset": "along c", "lowest_plasmon_eV": 21.32, "interband_onset_eV": null, "reflectance_percent": {"450 nm": 50, "550 nm": 52, "633 nm": 53, "650 nm": 54}, "permittivity_at_633_nm": {"ε1": 5.0, "ε2": 23}, "interband_ε2": {"0.5 eV": 55, "0.75 eV": 44, "1 eV": 38, "1.25 eV": 32, "1.5 eV": 29, "2 eV": 23, "3 eV": 16, "5 eV": 12}, "colour_CIELAB": {"L*": 77, "a*": 1, "b*": 2, "C*": 2}, "sunlight_absorbed_by_an_opaque_piece_percent": 45, "daylight_through_a_10_nm_film_percent": 21, "width_of_hyperbolic_range_eV": 0.0, "absorption_of_a_small_sphere_in_water_um2_per_um3": {"400 to 700 nm": 12, "700 to 1350 nm": 4.1}, "mean_interband_ε2_from_800_to_2500_nm": 38}, "structure": {"cell": {"a": 10.947, "b": 3.084, "c": 4.956}, "sites": [["Ta", "4c", 0.2038, 0.25, 0.2351], ["Nb", "4c", 0.0462, 0.25, 0.7466], ["C", "4c", 0.3752, 0.25, 0.9884]], "relaxed_in": "r²SCAN", "starting_structure": "a calculated one from the Alexandria database"}, "ground_state": {"method": "r²SCAN", "program": "dft", "energy_above_hull_meV_per_atom": 17, "magnetic_order": "none"}, "notes_on_the_results": {"notes": ["The free electrons' plasma energy is 2.55 eV (2.4 along a, 2.4 along b and 2.8 along c). The plasmon is given for light polarised along c, where the crystal conducts best. That polarisation's ε₁ first rises through zero at 0.51 eV, but with an ε₂ of 56 that is too damped to count as a plasmon. The lowest zero that is sharp, or has little loss, is the plasmon at 21.32 eV.", "For light polarised along c, the ε₂ of the transitions between bands is already over 1 at 0.3 eV, the lowest energy that is looked at, so no onset is given. A clear window, in which it stays under 1 just above the plasmon, is looked for only where the plasmon lies under 5 eV.", "At 633 nm, depending on the polarisation, it reflects 52% along a, 56% along b and 51% along c, a contrast of 5 points.", "The absorption of a small sphere of it in water has no strong, clear peak between 0.5 and 5 eV, but rises to 40 μm² per μm³ by 5 eV. The sphere's plasmon needs ε₁ near −3.5 and a small ε₂.", "From 4.86 eV to 5.67 eV, ε₁ is negative for one polarisation and positive for another, and that is the widest of several such stretches. But to count as hyperbolic it has to be larger in size than ε₂ in both, and no such range is 0.05 eV wide. Within that stretch it comes nearest at 5.40 eV, where ε is 1.5 + 12i along a, −2.1 + 10i along b and 1.9 + 11i along c.", "The remaining notes are on the crystal's structure and ground state.", "Another structure of this formula, one from Alexandria in space group C2/m, lies 13 meV per atom below the crystal."]}, "run_times": {"this_property": ["r²SCAN single point with independent-particle optics (12 atoms, 360 k-points, 93 empty bands): 43 min on 4 vCPUs (AMD EPYC)."]}}